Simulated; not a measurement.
{"material": "amorphous SiO₂/largely crystalline HfO₂ with an oxide layer of Gd", "family": "dipole layers between amorphous silica and largely crystalline hafnia", "design": {"dopant": "Gd", "codopant": null, "share": 50}, "added_cations_1e14_per_cm2": {"Gd": 7.26}, "method": "Learned potentials made this structure. NEP89 quenched the two films, and PET-MAD relaxed them, and then, with every mass set to 25 u, melted the middle of the stack at 5000 K, held it at 3200 K for 4.5 ps, cooled it to 1400 K in 9 ps and then to 100 K, and relaxed it. r²SCAN in VASP at 420 eV (PAW, Γ point, dipole correction) then relaxed it for up to 12 steps, towards 0.12 eV/Å. Atoms tagged 0 stayed where the potentials put them, and those tagged 2 moved as one body. A threshold shift is the vacuum step of a blank, which is the same stack with a layer of HfO₂, less this stack's. The learned potential is poor for open 4f shells, so it melted Y in place of Gd, and only the DFT relaxation tells the two apart. There Gd is trivalent, with its 4f electrons held in the core, so their levels are left out of the gap. Our DFT code has no PAW file of Eu, Gd or Yb with 4f in the core, so VASP calculated these cells. The undoped ones are our DFT code's.", "check_against_measurements": "This method missed its check: for six elements, differences between mean shifts were 0.32 V off, where 0.25 was allowed and predicting no change gives 0.44. That supports a large change's direction, and not its size. The other quantities are unchecked. Measured with Gd alone, in other stacks: about −0.35 V from a cap of unknown dose, though +0.11 V without the gate's silicon overlayer (Caraveo-Frescas et al., Applied Physics Letters, 2012).", "limits": "There is no silicon channel, gate metal or fixed charge, and the layer was put at the interface by hand. The potentials have no explicit long-range electrostatics. PET-MAD's energies favour large dipoles more than r²SCAN's do, so it probably exaggerates differences between layers. The slab's free faces can set its gap. The melt's height is fixed by an assumed volume for each oxide, which the added thickness mostly repeats.", "note": "This is one small glass. Its step scatters from glass to glass by 0.6 to 1.2 V, depending on the layer, so only the mean of many is a prediction. A state's shares are of its weight inside VASP's PAW spheres, and another division would give other shares.", "zero_of_the_shifts": "The blank only adds HfO₂ to HfO₂, which should shift nothing, yet its vacuum step lies 0.26 ± 0.05 V from that of the stack with no layer, for an unknown cause. So the zero of these shifts is unsure by about that much, and those from the blank were mostly more negative than the measured ones.", "threshold_shift_of_all_cells_V": {"mean": -0.396, "standard_error": 0.07, "cells": 127, "mean_from_the_stack_with_no_layer": -0.132}, "r2SCAN": {"vacuum_step_hafnia_less_silica_eV": -1.147, "slab_gap_eV": 4.187, "highest_filled_state_shares": {"O": 0.88, "Si": 0.0, "Hf": 0.04, "Gd": 0.08}, "lowest_empty_state_shares": {"O": 0.15, "Si": 0.0, "Hf": 0.85, "Gd": 0.0}, "threshold_shift_V": -0.48, "largest_force_left_eV_per_angstrom": 0.087, "dopants": {"Gd": {"effective_coordination_number": 5.5, "oxygen_bond_angstrom": 2.281, "share_of_its_oxygens_on_Si": 0.31, "share_of_its_oxygens_on_Hf": 0.69}}, "Si_O_Si_bridges": 44, "oxygens_on_one_Si": 8, "O_O_bonds": 0}, "structure_from_the_learned_potentials": {"cell_angstrom": [10.5, 10.5, 29.0], "elements": "O O O Si O Si Si Si O O O O O O Si O Si Si O O O O O O Si O Si O O Si Si Si O Si O O O Si Si O O O O O O O O Si O O O Si O Si O O O O O O Si O Si O Si O Si O Si O Si O O O O O O O Hf O O O O O O Hf Hf Hf O Hf O Hf O O Hf O O O O O O O O O O Hf O O Hf O O O O Hf O Hf Hf O O O O Hf O Hf O O Hf O O O Hf Hf O O Hf Hf Hf Hf O Hf Hf O O Hf O Gd O O O O Gd Gd Gd O O O O Gd Gd O O O Gd Gd", "tags": "10100011111111100111100011000101010111110011101110101110000000100111000011211211212212221111122212121121122211221111222221211221111121222221222111111111111111111111", "positions_angstrom": [[3.966, 8.461, 10.752], [4.009, 0.845, 5.673], [1.339, 3.045, 12.017], [4.506, 9.771, 5.788], [3.148, 3.468, 6.14], [2.521, 4.906, 6.736], [3.169, 4.856, 9.643], [9.021, 2.949, 9.186], [6.197, 2.544, 12.453], [1.647, 4.329, 9.803], [8.68, 2.892, 13.056], [0.667, 9.869, 12.777], [2.511, 3.906, 14.281], [9.726, 7.633, 13.049], [4.66, 9.759, 14.168], [4.399, 2.02, 8.033], [7.486, 9.611, 5.979], [4.009, 2.175, 9.597], [5.382, 0.053, 12.895], [2.452, 1.832, 9.962], [4.504, 5.163, 16.104], [7.993, 0.663, 5.838], [10.472, 0.589, 6.222], [8.596, 8.468, 5.565], [5.072, 1.42, 12.141], [6.164, 7.163, 11.618], [9.773, 7.464, 6.121], [3.448, 8.718, 5.076], [9.188, 4.302, 8.25], [1.5, 10.398, 14.072], [3.411, 1.947, 6.735], [6.408, 6.037, 12.817], [0.634, 7.739, 5.231], [2.229, 2.691, 13.267], [2.069, 1.305, 7.394], [1.392, 1.578, 14.158], [1.679, 7.655, 11.935], [0.204, 8.416, 12.091], [1.305, 2.884, 10.417], [7.896, 3.03, 10.358], [2.666, 6.396, 6.028], [0.243, 10.16, 8.618], [10.107, 8.541, 10.539], [4.236, 3.718, 10.074], [0.449, 2.205, 17.971], [9.349, 5.873, 6.048], [6.095, 9.44, 9.902], [2.633, 7.573, 10.634], [1.74, 7.894, 9.314], [8.902, 1.745, 8.116], [4.89, 1.249, 10.561], [9.834, 4.478, 6.762], [3.333, 6.108, 10.604], [7.598, 3.325, 11.959], [10.346, 2.499, 9.988], [1.863, 9.152, 6.917], [10.144, 7.732, 7.698], [6.03, 9.548, 5.206], [9.42, 3.087, 5.956], [0.948, 4.583, 6.91], [9.185, 1.55, 6.516], [3.348, 5.159, 8.094], [5.499, 7.976, 10.398], [7.209, 9.273, 7.542], [2.166, 7.961, 5.802], [3.738, 2.139, 12.874], [0.252, 8.553, 9.026], [7.265, 4.901, 12.029], [1.078, 0.036, 7.278], [4.611, 9.432, 7.385], [5.838, 8.989, 8.34], [5.655, 7.423, 8.728], [1.798, 4.255, 18.026], [3.505, 6.437, 18.936], [1.602, 4.345, 23.871], [5.627, 2.542, 18.295], [7.32, 6.411, 14.164], [4.041, 0.836, 23.921], [9.503, 0.832, 18.303], [0.282, 4.351, 20.135], [1.637, 2.598, 21.914], [3.245, 7.873, 16.514], [1.601, 0.845, 23.868], [6.854, 7.84, 23.872], [8.208, 0.855, 19.84], [5.478, 4.339, 22.398], [0.23, 4.342, 22.396], [8.147, 6.088, 23.496], [0.505, 9.575, 18.242], [6.914, 2.486, 19.766], [8.526, 3.04, 18.506], [1.795, 5.851, 19.687], [5.382, 10.392, 15.5], [4.044, 4.338, 23.922], [5.478, 0.837, 22.399], [9.291, 0.841, 23.924], [8.445, 9.445, 18.263], [1.639, 9.59, 21.914], [8.831, 5.907, 19.015], [9.294, 4.34, 23.921], [3.005, 4.14, 20.15], [0.699, 7.852, 20.232], [9.61, 2.593, 22.106], [6.003, 5.93, 18.148], [9.553, 7.943, 16.458], [8.145, 9.588, 23.497], [9.615, 9.593, 22.108], [4.362, 2.588, 22.108], [7.022, 9.622, 19.823], [6.714, 3.709, 15.408], [6.888, 6.09, 21.912], [9.613, 6.09, 22.102], [0.689, 6.578, 18.01], [6.576, 5.725, 16.06], [5.704, 7.84, 20.112], [9.833, 4.462, 17.935], [8.144, 2.59, 23.498], [4.363, 9.587, 22.106], [6.89, 9.584, 21.915], [6.853, 4.342, 23.868], [1.603, 7.839, 23.865], [1.816, 9.855, 19.778], [1.639, 6.087, 21.909], [1.223, 8.18, 16.524], [6.108, 7.668, 16.396], [4.364, 6.088, 22.105], [0.227, 0.844, 22.398], [2.808, 1.173, 19.262], [0.436, 0.89, 20.262], [6.08, 4.365, 20.257], [9.662, 7.828, 18.758], [1.607, 2.721, 19.737], [9.295, 7.838, 23.918], [5.721, 0.784, 20.279], [0.23, 7.839, 22.393], [5.482, 7.837, 22.398], [2.894, 6.087, 23.494], [2.893, 2.589, 23.497], [4.043, 7.837, 23.922], [7.033, 6.221, 19.869], [2.895, 9.586, 23.496], [6.887, 2.588, 21.915], [6.85, 0.839, 23.868], [4.681, 7.81, 17.99], [8.611, 0.91, 16.47], [9.618, 6.415, 14.827], [3.082, 10.162, 13.998], [4.728, 8.183, 13.979], [8.237, 7.953, 20.222], [3.386, 9.233, 18.767], [3.469, 6.59, 14.644], [4.335, 4.364, 18.339], [8.573, 2.746, 15.208], [10.267, 3.965, 15.892], [5.039, 5.399, 13.438], [5.927, 9.606, 18.079], [0.984, 9.886, 15.492], [4.769, 3.382, 14.716], [4.451, 0.759, 17.838], [3.728, 2.359, 16.432], [8.447, 5.395, 16.592], [1.268, 6.882, 15.042], [1.678, 2.942, 16.262], [7.359, 9.43, 16.319]]}, "structure_after_r2SCAN": {"cell_angstrom": [10.5, 10.5, 29.0], "elements": "O O O Si O Si Si Si O O O O O O Si O Si Si O O O O O O Si O Si O O Si Si Si O Si O O O Si Si O O O O O O O O Si O O O Si O Si O O O O O O Si O Si O Si O Si O Si O Si O O O O O O O Hf O O O O O O Hf Hf Hf O Hf O Hf O O Hf O O O O O O O O O O Hf O O Hf O O O O Hf O Hf Hf O O O O Hf O Hf O O Hf O O O Hf Hf O O Hf Hf Hf Hf O Hf Hf O O Hf O Gd O O O O Gd Gd Gd O O O O Gd Gd O O O Gd Gd", "tags": "10100011111111100111100011000101010111110011101110101110000000100111000011211211212212221111122212121121122211221111222221211221111121222221222111111111111111111111", "positions_angstrom": [[3.951, 8.427, 10.741], [4.009, 0.845, 5.673], [1.342, 3.108, 11.937], [4.506, 9.771, 5.788], [3.148, 3.468, 6.14], [2.521, 4.906, 6.736], [3.132, 4.85, 9.634], [8.996, 2.949, 9.173], [6.206, 2.516, 12.425], [1.614, 4.294, 9.693], [8.72, 2.866, 12.934], [0.58, 9.908, 12.675], [2.517, 3.924, 14.161], [9.648, 7.659, 12.981], [4.612, 9.73, 14.025], [4.399, 2.02, 8.033], [7.486, 9.611, 5.979], [3.991, 2.173, 9.584], [5.39, 0.016, 12.783], [2.436, 1.804, 9.942], [4.481, 5.17, 15.948], [7.993, 0.663, 5.838], [10.472, 0.589, 6.222], [8.596, 8.468, 5.565], [5.086, 1.399, 12.067], [6.187, 7.144, 11.549], [9.773, 7.464, 6.121], [3.448, 8.718, 5.076], [9.188, 4.302, 8.25], [1.476, 10.41, 13.934], [3.411, 1.947, 6.735], [6.39, 6.009, 12.732], [0.634, 7.739, 5.231], [2.24, 2.7, 13.157], [2.069, 1.305, 7.394], [1.395, 1.582, 14.03], [1.635, 7.686, 11.926], [0.143, 8.431, 12.042], [1.278, 2.869, 10.353], [7.83, 3.01, 10.293], [2.666, 6.396, 6.028], [0.243, 10.16, 8.618], [10.064, 8.522, 10.493], [4.19, 3.713, 10.087], [0.336, 2.284, 17.822], [9.349, 5.873, 6.048], [6.074, 9.446, 9.897], [2.599, 7.57, 10.634], [1.731, 7.897, 9.302], [8.902, 1.745, 8.116], [4.923, 1.248, 10.489], [9.834, 4.478, 6.762], [3.242, 6.08, 10.63], [7.59, 3.304, 11.894], [10.303, 2.49, 9.991], [1.863, 9.152, 6.917], [10.144, 7.732, 7.698], [6.03, 9.548, 5.206], [9.42, 3.087, 5.956], [0.948, 4.583, 6.91], [9.185, 1.55, 6.516], [3.348, 5.159, 8.094], [5.487, 7.972, 10.377], [7.209, 9.273, 7.542], [2.166, 7.961, 5.802], [3.728, 2.106, 12.756], [0.244, 8.554, 9.01], [7.284, 4.881, 11.974], [1.078, 0.036, 7.278], [4.611, 9.432, 7.385], [5.838, 8.989, 8.34], [5.655, 7.423, 8.728], [1.788, 4.279, 17.888], [3.42, 6.488, 18.761], [1.49, 4.396, 23.656], [5.64, 2.579, 18.08], [7.258, 6.428, 14.078], [3.928, 0.887, 23.706], [9.447, 0.853, 18.177], [0.195, 4.395, 19.942], [1.525, 2.65, 21.7], [3.179, 7.882, 16.358], [1.488, 0.896, 23.653], [6.741, 7.891, 23.657], [8.11, 0.892, 19.66], [5.366, 4.39, 22.183], [0.118, 4.393, 22.181], [8.034, 6.14, 23.281], [0.453, 9.607, 18.052], [6.861, 2.542, 19.576], [8.453, 3.094, 18.356], [1.742, 5.882, 19.519], [5.282, 10.393, 15.362], [3.931, 4.389, 23.707], [5.366, 0.889, 22.184], [9.179, 0.892, 23.709], [8.403, 9.489, 18.112], [1.527, 9.641, 21.699], [8.752, 5.94, 18.899], [9.182, 4.391, 23.707], [2.902, 4.198, 20.026], [0.601, 7.908, 20.039], [9.498, 2.644, 21.891], [5.92, 5.993, 17.987], [9.499, 7.958, 16.328], [8.033, 9.639, 23.282], [9.502, 9.644, 21.893], [4.249, 2.639, 21.894], [6.946, 9.663, 19.632], [6.733, 3.766, 15.273], [6.776, 6.142, 21.698], [9.5, 6.142, 21.888], [0.594, 6.565, 17.854], [6.518, 5.754, 15.946], [5.612, 7.887, 19.938], [9.759, 4.518, 17.815], [8.031, 2.641, 23.284], [4.251, 9.638, 21.891], [6.777, 9.636, 21.7], [6.741, 4.393, 23.654], [1.49, 7.89, 23.65], [1.732, 9.901, 19.586], [1.527, 6.138, 21.695], [1.17, 8.191, 16.385], [6.022, 7.687, 16.232], [4.251, 6.139, 21.891], [0.115, 0.895, 22.184], [2.693, 1.22, 19.087], [0.322, 0.925, 20.055], [5.979, 4.407, 20.059], [9.579, 7.846, 18.586], [1.521, 2.77, 19.564], [9.182, 7.889, 23.703], [5.626, 0.83, 20.057], [0.118, 7.89, 22.179], [5.369, 7.888, 22.184], [2.782, 6.138, 23.279], [2.781, 2.641, 23.282], [3.931, 7.888, 23.707], [6.941, 6.273, 19.688], [2.782, 9.638, 23.281], [6.774, 2.64, 21.701], [6.738, 0.89, 23.654], [4.606, 7.845, 17.82], [8.604, 0.921, 16.33], [9.578, 6.345, 14.724], [3.04, 10.126, 13.774], [4.692, 8.158, 13.824], [8.135, 7.993, 20.025], [3.305, 9.263, 18.611], [3.397, 6.558, 14.466], [4.266, 4.372, 18.177], [8.585, 2.766, 15.099], [10.243, 4.099, 15.746], [5.01, 5.35, 13.28], [5.884, 9.597, 17.9], [0.997, 9.898, 15.366], [4.785, 3.349, 14.595], [4.41, 0.782, 17.722], [3.699, 2.402, 16.322], [8.369, 5.43, 16.516], [1.208, 6.912, 14.91], [1.626, 2.949, 16.127], [7.343, 9.428, 16.124]]}, "run_times": ["melt and quench of 2 cells with the learned potential PET-MAD, 64 runs (164 atoms): 2,354 to 4,982 s each on 4 vCPUs (AMD EPYC, Intel Xeon).", "r²SCAN relaxation in VASP, 128 runs (164 atoms): 1,077 to 14,718 s each on 16 vCPUs (AMD EPYC, Intel Xeon).", "HSE06 single point in VASP, 4 runs (164 atoms): 1,086 to 1,858 s each on 16 vCPUs (AMD EPYC)."]}